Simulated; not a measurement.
{"step": "Al(CH3)3Cl* → Al(CH3)3* + Cl*", "face": "Ni(111)", "about": "Part of a network of reactions for the thermal atomic layer deposition of Ni on itself. The slab was cut from the crystal at rev-vdW-DF2's lattice (a = 3.497 Å), and is 6.1 Å thick, with its lowest 50% of atoms held. It's a magnet in rev-vdW-DF2, with up to 0.7 μB on an atom, and the learned potentials that proposed its structures take no spin. In rev-vdW-DF2's tests of this slab with Cl, CO and an adatom, a finer k-mesh than the energies' moved an energy of adsorption by up to 0.01 eV (0.8%), a wider cell (where the site was the same) by 0.007 eV (0.4%), and more held layers by 0.01 eV (0.6%), where the percentages are of those energies' mean size. r²SCAN+rVV10 makes the clean slab a stronger magnet than rev-vdW-DF2 does (0.81 μB an atom against 0.65), and can stand apart on it: counted from CH₄ and H₂, it puts a C atom 0.48 eV higher, against at most 0.13 on the pure metals without spin.", "method": "Plane-wave PAW DFT in our DFT code. rev-vdW-DF2 made the structures and vibrations, from starts that learned potentials proposed, and r²SCAN+rVV10, optB88-vdW and RPBE are single points on those structures. optB88-vdW is close kin to rev-vdW-DF2, so their agreement shows little, and RPBE has no dispersion, so it binds large fragments too weakly. A star marks what is adsorbed. Each fragment is alone in its cell on a clean face, where a film that grows is crowded and rough. Energies are electronic, with no zero-point energy unless they say so. The slab is Ni64, with its lowest 32 atoms held, in a cell of 0.85 nm² by 25 Å, with a dipole correction. Its k-mesh is 2×2 shifted for structures and 3×3 shifted for energies, which are extrapolated from a Gaussian smearing of 0.2 eV. Each energy had a search for lower electronic states. rev-vdW-DF2's also tested for a magnet, and the other methods have spin only where it found one. Wavenumbers are with the slab held still, so by the reduced mass the stretch of a bond to one of its atoms is too low, by up to about half where that atom is much the lighter. Reactants and products are each at their lowest found, and apart, from runs that aren't among those timed here. For a metal complex that any cycle doses, a whole silane, H2, O2, O3 and N2O, that is only among the forms in which it lands from the gas. Atoms count as bonded within 1.22 times the sum of their covalent radii plus 0.1 Å, and hollows of different stacking aren't told apart.", "search": "The learned potential PET-MAD began 18 scans and 40 guesses with the bonds half made, and refined the lowest, which it also tried at 24 other places. Another learned potential climbed from 32 copies of the lowest tops. A second search began from a low pose of Al(CH3)3Cl* that DFT had relaxed, and DFT also tried pulling that apart. DFT tried 7 of the lowest paths, and a lower one may exist. Moves between sites and conformers are taken to be faster than the step. One calculator jumped between all these structures, which is the likely cause of any warning on its trajectory's energy.", "known_errors": ["Against 15 barriers of small molecules on Ru, Rh, Ir and NiAl, derived from measurements (three are those of functionals that match molecular beams, one of them RPBE), the mean absolute error was 0.41 eV (46% of the mean size) in rev-vdW-DF2, 0.50 (55%) in r²SCAN+rVV10, 0.35 (39%) in optB88-vdW and 0.16 (18%) in RPBE. On average rev-vdW-DF2 put the 7 from the gas 0.56 eV (77%) too low, the 5 splittings on the surface 0.29 eV (31%) too low and the 3 recombinations 0.28 eV (22%) too high. In rev-vdW-DF2, 29 differences between them of over 0.2 eV (0.87 on average) were 58% off, and 86% had the right sign. So rev-vdW-DF2 missed our pass mark (0.2 eV and 25%, with differences under 50% off and 85% right in sign). RPBE met it. Trends between faces are barely tested. No measured case had a halogen, a precursor or a large ligand, or was on Mo or a silicide.", "In all 26 whole reactions that were checked against tabulated enthalpies (of metal halides, carbonyls and RuO₄), all four methods put the way from the gaseous precursor to the film too far uphill, by a mean 1.6 to 1.9 eV a molecule (47% to 57% of the mean size). Their spread doesn't show this error, and how it's shared among the steps is unknown.", "A random 162 steps were searched again on PET-MAD alone, about three times as hard and from another seed. In rev-vdW-DF2 its top was over 0.1 eV lower (about 14% of a typical barrier) in 24, and that much higher in 11. Only 10 of the lower ones were converged saddles that lead to the products, and those were at most 0.5 eV lower.", "As a test of the program alone, VASP made r²SCAN+rVV10 single points on the same structures for 1099 steps of smaller fragments without spin. Its barriers differed from our DFT code's by a mean 0.004 eV (0.6% of their mean size), and by at most 0.03."], "outcome": "The top is a saddle that was converged on DFT's forces, with a negative curvature along its mode. DFT relaxations from its two sides gave the structures before and after it. Those could stop at 0.05 eV/Å, so either may be a shelf and no true minimum. The Al–Cl distance is already 3.04 Å in the minimum before this saddle, which is past what counts as a bond. DFT also followed that first stretch, and its top lies 0.00 eV lower in rev-vdW-DF2.", "top_above_the_reactants_eV": {"rev-vdW-DF2": 0.15, "r²SCAN+rVV10": 0.09, "optB88-vdW": 0.21, "RPBE": 0.28, "range": "0.19 eV, 104% of their mean size (0.12 eV without RPBE)"}, "reaction_energy_eV": {"rev-vdW-DF2": -0.09, "r²SCAN+rVV10": -0.05, "optB88-vdW": -0.13, "RPBE": -0.18, "range": "0.13 eV, 116% of their mean size (0.08 eV without RPBE)", "signs": "agree"}, "rates": {"about": "By transition-state theory, at kT/h over the highest in free energy of the top and the two sides, with no tunnelling, diffusion or count of equivalent paths. Where two fragments meet, a constant is per site, and is to be multiplied by both coverages. The adsorbate's atoms vibrate harmonically on a rigid slab, with imaginary modes and those under 50 cm⁻¹ raised to that, which understates the entropy of what is loosely bound.", "°C": [200, 300, 400], "forward": {"rev-vdW-DF2_zero_point_change_to_the_top_eV": -0.01, "rev-vdW-DF2_prefactor_over_the_top_at_300_°C_per_s": "4.4e+12", "log10_rate_constant_per_s": {"rev-vdW-DF2": [11.2, 11.4, 11.6], "r²SCAN+rVV10": [11.7, 11.9, 12.1], "optB88-vdW": [10.5, 10.9, 11.2], "RPBE": [9.7, 10.3, 10.6], "range": [2.0, 1.6, 1.5], "range_without_RPBE": [1.2, 1.0, 0.9]}}, "backward": {"rev-vdW-DF2_zero_point_change_to_the_top_eV": -0.01, "rev-vdW-DF2_prefactor_over_the_top_at_300_°C_per_s": "6.6e+11", "log10_rate_constant_per_s": {"rev-vdW-DF2": [9.4, 9.8, 10.1], "r²SCAN+rVV10": [10.5, 10.7, 10.8], "optB88-vdW": [8.3, 8.9, 9.3], "RPBE": [7.0, 7.8, 8.4], "range": [3.5, 2.9, 2.4], "range_without_RPBE": [2.2, 1.8, 1.5]}}}, "in_rev-vdW-DF2": {"apart": {"Al(CH3)3Cl*": "Al to 3 Ni; C to 2 Ni (×2); H to 1 Ni (×2); Cl to 1 Ni", "Al(CH3)3*": "Al to 3 Ni; C to 1 Ni (×2)", "Cl*": "Cl to 3 Ni"}, "along_the_path": {"before": {"eV_against_the_top_on_the_structures_mesh": -0.05, "parting_Al1–Cl14_Å": 3.04, "bonded": "Al to 3 Ni; C to 2 Ni (×2); H to 1 Ni (×2); Cl to 3 Ni"}, "top": {"eV_against_the_top_on_the_structures_mesh": 0.0, "parting_Al1–Cl14_Å": 3.56, "bonded": "Al to 4 Ni; C to 2 Ni (×2); H to 1 Ni (×2); Cl to 3 Ni"}, "after": {"eV_against_the_top_on_the_structures_mesh": -0.21, "parting_Al1–Cl14_Å": 4.64, "bonded": "Al to 3 Ni; C to 2 Ni (×2); H to 1 Ni (×2); Cl to 3 Ni"}}, "at_the_top": {"bonds_to_the_slab_Å": {"Al1–Ni(s)": [2.26, 2.26, 2.73, 2.85], "C2–Ni(s)": [2.07, 2.12], "H5–Ni(s)": [1.74], "C6–Ni(s)": [2.07, 2.12], "H7–Ni(s)": [1.74], "Cl14–Ni(s)": [2.29, 2.31, 2.31]}, "own_bonds_Å": {"C2–H5": 1.15, "C6–H7": 1.15, "Al1–C10": 1.96}, "bader_charge_e": 0.05, "bader_charges_e": {"Al1": 1.92, "C2": -0.38, "C6": -0.38, "C10": -0.72, "Cl14": -0.5}, "work_function_eV": {"clean": 5.33, "with_it": 4.31}, "d_band_centre_of_the_bonded_atoms_when_clean_eV": -1.46, "moment_of_the_cell_μB": {"clean": 41.45, "with_it": 39.93}, "largest_move_of_a_slab_atom_Å": 0.17, "wavenumbers_cm-1": "65i 24i 91 102 109 113 125 137 197 211 237 242 269 293 307 369 372 632 644 647 652 666 741 752 1180 1276 1278 1287 1288 1400 1401 1430 1433 2385 2402 2891 2891 2941 2952 2952 3012 3031", "structure_Å": "Al1 0.00 0.00 1.93; C2 -1.29 -2.22 1.80; H3 -1.96 -1.61 2.44; H4 -0.41 -2.54 2.40; H5 -1.89 -3.21 1.77; C6 1.28 2.23 1.80; H7 1.84 3.24 1.77; H8 1.99 1.63 2.40; H9 0.42 2.50 2.44; C10 -0.03 0.02 3.89; H11 -0.05 -1.00 4.31; H12 -0.93 0.55 4.24; H13 0.85 0.54 4.30; Cl14 3.09 -1.78 1.84; Ni(s) 1.77 -1.02 0.13; Ni(s) 0.64 1.20 0.12; Ni(s) -0.72 -1.16 0.12; Ni(s) -1.85 1.07 0.04; Ni(s) -1.88 -3.23 0.03; Ni(s) 1.85 3.24 0.03; Ni(s) 3.06 -3.23 0.05; Ni(s) 4.33 -1.03 0.05"}}, "notes": ["Past the top further bonds part, to give Al(CH3)* + 2 CH3* + Cl*, so the path doesn't end at the equation's products, and any backward rate follows only from detailed balance."], "notes_on_the_results": {"doubts": ["Al(CH3)3Cl* is 0.83 eV higher in rev-vdW-DF2 in the lowest pose found with no bond past the usual limit."]}, "run_times": ["a search for a fragment's poses with the learned potential PET-MAD (78 atoms): 1,648 s on 16 vCPUs (Intel Xeon).", "a search for a step's saddles with the learned potential PET-MAD, 2 runs (78 atoms): 1,554 to 1,709 s each on 16 vCPUs (AMD EPYC, Intel Xeon).", "rev-vdW-DF2 search for a saddle and its ends in our DFT code, with the learned potential PET-MAD choosing the steps, 5 runs (78 atoms): 2,091 to 7,223 s each on 16 vCPUs (AMD EPYC, Intel Xeon).", "rev-vdW-DF2 relaxation of a slab in our DFT code (64 atoms): 78 s on 16 vCPUs (AMD EPYC).", "rev-vdW-DF2 single point on a slab in our DFT code, with a search for lower electronic states, 3 runs (64 to 78 atoms): 123 to 237 s each on 16 vCPUs (AMD EPYC).", "r²SCAN+rVV10 single point on a slab in our DFT code, with a search for lower electronic states, 2 runs (64 to 78 atoms): 655 to 859 s each on 16 vCPUs (AMD EPYC).", "optB88-vdW single point on a slab in our DFT code, with a search for lower electronic states, 2 runs (64 to 78 atoms): 171 to 463 s each on 16 vCPUs (AMD EPYC, Intel Xeon).", "RPBE single point on a slab in our DFT code, with a search for lower electronic states, 2 runs (64 to 78 atoms): 143 to 187 s each on 16 vCPUs (AMD EPYC, Intel Xeon).", "searches for saddles and their ends with a learned potential, and not DFT (78 atoms): 14 s on one shared H100.", "rev-vdW-DF2 relaxation of a held top in our DFT code, with the learned potential PET-MAD choosing the steps, 2 runs (78 atoms): 155 to 197 s each on 16 vCPUs (AMD EPYC, Intel Xeon).", "rev-vdW-DF2 force constants of an adsorbate by finite differences in our DFT code, 3 runs (78 atoms): 525 to 567 s each on 16 vCPUs (AMD EPYC)."]}